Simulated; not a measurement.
{"material": "amorphous Si₆₆Y₃₄ oxynitride with 40% N", "family": "silicate, aluminate and oxynitride glasses", "design": {"Al": 0, "Mg": 0, "Sr": 0, "La": 0, "Y": 34, "Sc": 0, "Ta": 0, "Ti": 0, "nitrogen": 40}, "nominal_atomic_percent": {"Si": 26.14, "Y": 13.46, "O": 36.24, "N": 24.16}, "method": "A learned potential (a NEP fitted to r²SCAN) cooled 16 melts of about 399 atoms from 4048 K at 7 K/ps in LAMMPS. Anions were kept from pairing in the melts, and any percentage of N in the name is of the anions. The densities and neighbours are the potential's, at 300 K, over the 16 that stayed amorphous. The mean coordination counts the anions around a cation, which lie within 2.1 Å of Si and 3 Å of Y, or 0.1 Å more for nitrogen. The neighbours are counted in the same way. The rest are means over small cells, which the potential quenched faster. r²SCAN in the DFT code relaxed the atoms without spin, in a cell whose volume the potential had set, and HSE06 was run on the result. A gap lies between a cell's highest filled and lowest empty levels at Γ, so tail and defect states count. The formation energy is from the elements' crystals and O₂ and N₂ molecules, with no correction. The quench is many orders of magnitude faster than any real melt's, and the glass has no hydrogen or pores, so a deposited film may be denser or lighter. This composition may crystallise, unmix or lose nitrogen when it is really melted.", "check_against_measurements": {"summary": "This method's density was compared with 56 measurements on bulk silicate, aluminate and oxynitride glasses, of which 23 were new after the potential's last refit. It was 4% low on average and 11% low at worst, in the only glass with Ta, and a change between two glasses was off by 3.7% (root mean square). Only one glass had Ti, and every one with nitrogen also had Mg, Sr, Sc, Y or La. The number density is the same quantity over the known mean mass, so it has the same errors. No deposited film was compared, and nor was any gap, formation energy or coordination number.", "properties": {"density": {"bar": "met", "least_change_taken_as_resolved": "8%"}, "number density": {"bar": "met", "least_change_taken_as_resolved": "8%"}}}, "density_g_per_cm3": {"mean": 3.683, "standard_error": 0.012}, "atoms_per_nm3": {"mean": 77.851, "standard_error": 0.229}, "mean_coordination": {"mean": 4.875, "standard_error": 0.013}, "formation_energy_ev_per_atom": {"mean": -2.438, "standard_error": 0.017}, "r2scan_gap_ev": {"mean": 3.666, "standard_error": 0.071}, "hse06_gap_ev": {"mean": 4.55, "standard_error": 0.073}, "each_glass_density_g_per_cm3": [3.713, 3.679, 3.692, 3.651, 3.564, 3.678, 3.711, 3.639, 3.744, 3.658, 3.729, 3.695, 3.662, 3.685, 3.765, 3.662], "neighbours": {"Si": {"O": {"number": 1.88, "distance_angstrom": 1.658}, "N": {"number": 2.124, "distance_angstrom": 1.726}}, "Y": {"O": {"number": 4.39, "distance_angstrom": 2.383}, "N": {"number": 2.177, "distance_angstrom": 2.508}}}, "small_cells": {"asked": 6, "relaxed": 6, "with_hse06": 6, "whose_relaxation_ended_early": 0, "with_crystalline_order": 0}, "run_times": ["a learned potential's quench at 7 K/ps in LAMMPS, 4 melts to a run, 4 runs (399 to 404 atoms): 3,323 to 5,262 s each on 4 vCPUs (AMD EPYC, Intel Xeon).", "a learned potential's quench of 6 small cells in LAMMPS (78 atoms): 254 s on 4 vCPUs (AMD EPYC).", "r²SCAN relaxation, 6 runs (78 to 81 atoms): 19 to 42 s each on 16 vCPUs (AMD EPYC, Intel Xeon).", "r²SCAN single point, 6 runs (78 to 81 atoms): 5 to 15 s each on 16 vCPUs (AMD EPYC, Intel Xeon).", "HSE06 single point, 6 runs (78 to 81 atoms): 13 to 28 s each on 16 vCPUs (AMD EPYC, Intel Xeon)."]}